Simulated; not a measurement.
{"material": "amorphous Si₅₇Ca₄₃ oxide", "nominal_atomic_percent": {"Ca": 16.73, "O": 61.09, "Si": 22.18}, "how_its_cells_were_made": "The learned potential PET-MAD-S 1.6 cooled 6 melts of about 99 atoms (starting temperature 3600 to 4100 K) at 78 to 91 K/ps, with its pressure corrected to DFT's, to 45% of their starting temperature, and then to 300 K in a few ps. VASP, in r²SCAN+rVV10 without spin, then relaxed each glass's atoms and volume at 0 K. Springs kept the hot anions from pairing. So fast a quench leaves more disorder than a real glass has, and the composition may really crystallise or unmix.", "cell": "Number 4 of 6. One cell's values scatter about the glass's.", "atoms_in_the_cell": {"Ca": 17, "O": 61, "Si": 22}, "structure": {"method": "A learned potential's quench, last relaxed in r²SCAN+rVV10 by our DFT code.", "cubic_cell_side_angstrom": 11.045, "positions_angstrom": {"Ca": [[9.75, 8.24, 3.31], [1.42, 3.87, 0.98], [4.43, 4.12, 5.23], [3.95, 4.23, 9.54], [4.44, 1.96, 1.73], [0.34, 10.08, 0.35], [3.32, 9.48, 9.64], [0.29, 5.04, 3.62], [3.15, 9.92, 2.26], [4.57, 6.46, 1.97], [0.57, 6.9, 0.27], [7.41, 0.51, 9.47], [8.61, 9.13, 6.51], [2.72, 0.75, 6.63], [3.01, 7.61, 5.64], [8.56, 5.62, 5.64], [10.92, 1.02, 4.06]], "O": [[8.26, 3.83, 1.81], [8.47, 8.59, 9.61], [3.04, 2.51, 10.9], [5.96, 8.36, 3.18], [2.44, 5.25, 5.48], [9.04, 1.8, 10.45], [0.83, 2.86, 2.9], [7.24, 4.38, 9.36], [4.56, 1.85, 5.59], [5.55, 10.76, 4.2], [5.52, 10.43, 1.68], [10.29, 9.76, 5.03], [10.88, 6.28, 9.02], [6.96, 8.47, 0.73], [10.79, 5.23, 5.83], [9.73, 8.2, 0.88], [8.56, 10.47, 0.47], [5.73, 5.97, 4.27], [8.35, 6.95, 7.52], [1.75, 2.03, 5.1], [7.67, 3.52, 6.85], [3.26, 7.88, 3.39], [0.69, 7.26, 3.89], [10.54, 5.18, 1.29], [5.6, 10.17, 10.11], [9.59, 1.79, 5.92], [1.39, 8.54, 1.67], [7.15, 1.09, 5.67], [10.83, 8.64, 7.28], [2.66, 0.7, 8.87], [1.94, 9.59, 5.74], [6.18, 2.09, 8.62], [0.36, 0.15, 6.83], [2.08, 6.0, 1.98], [9.02, 5.99, 3.14], [3.92, 8.53, 7.74], [5.34, 8.17, 5.68], [1.3, 4.32, 7.8], [5.38, 5.09, 0.16], [8.9, 0.0, 7.76], [7.9, 10.13, 2.97], [3.42, 3.43, 3.2], [10.43, 10.57, 2.33], [5.17, 10.64, 6.72], [1.96, 5.26, 10.17], [1.14, 8.47, 9.55], [8.86, 1.46, 2.57], [4.29, 8.39, 0.58], [0.64, 1.4, 10.58], [6.66, 8.85, 7.85], [7.82, 7.73, 4.89], [6.32, 2.2, 2.72], [2.73, 0.95, 2.9], [6.49, 6.82, 9.58], [1.52, 6.82, 7.24], [8.15, 3.24, 4.36], [5.21, 4.34, 7.58], [10.9, 3.8, 10.04], [8.02, 5.89, 0.45], [2.53, 10.9, 0.26], [10.57, 2.08, 8.28]], "Si": [[5.59, 9.31, 0.38], [6.28, 9.95, 3.04], [6.51, 3.55, 8.12], [2.26, 2.35, 3.6], [2.3, 1.16, 10.35], [6.28, 7.45, 4.53], [8.08, 2.4, 5.75], [10.41, 2.24, 9.89], [0.72, 4.88, 9.2], [5.59, 0.66, 5.54], [8.45, 8.8, 0.18], [8.97, 5.28, 1.67], [1.84, 7.41, 2.77], [7.79, 2.7, 2.81], [10.06, 0.95, 7.28], [5.25, 9.04, 7.07], [0.42, 9.69, 6.13], [6.79, 5.47, 10.49], [1.2, 5.33, 6.49], [0.56, 7.62, 8.31], [8.93, 11.0, 2.01], [7.5, 7.65, 8.65]]}}, "density": {"method": "The volume that VASP's r²SCAN+rVV10 gave after the learned potential's quench.", "known_error": "It was 4% from the measured density (root mean square) in 45 oxide glasses and dense films.", "g_per_cm3": 2.8}, "thermal_conductivity": {"method": "Calculated by the harmonic theory of Allen and Feldman, in r²SCAN+rVV10 without spin, by our plane-wave PAW DFT code. That relaxed the cell's atoms again at its volume, to 0.003 eV/Å, and found its force constants by perturbation theory, at 500 eV and Γ. They were interpolated to 4×4×4 wavevectors, with the long-ranged forces of the Born charges. A mode's diffusivity sums its couplings to the others by the heat flux, and we gave that sum's delta function a Gaussian's standard deviation of 1.3 meV, which is four spacings of the lower half of the modes. The modes have Bose–Einstein statistics, and the structure is frozen at every temperature. Anharmonicity, the long free paths of sound waves, any electrons' heat and a film's interfaces are left out.", "known_error": "It usually reads low, and it failed its check on films. For about 55 bulk oxide glasses at room temperature, it gave a median 0.8 of the measured value, and 0.65 to 1.1 for eight in ten. About a quarter of those were measured as diffusivities, which we multiplied by our own heat capacities. For 19 oxide and nitride films the median was 0.8 too, but that range was 0.5 to 1.6, and it predicted the changes between one laboratory's films no better than assuming none. In–Zn and In–Ga–Zn oxides read 0.45 to 0.75, and no oxide of Hf or Zr could be checked. Other temperatures are nearly unchecked, and the cold values can be much lower still, as Si₃N₄'s was at 100 K.", "at_300_k_w_per_m_k": 0.81, "along_x_y_and_z_at_300_k_w_per_m_k": [0.682, 0.813, 0.935], "by_temperature_w_per_m_k": {"100 K": 0.444, "150 K": 0.597, "200 K": 0.695, "250 K": 0.762, "300 K": 0.81, "400 K": 0.874, "500 K": 0.913, "600 K": 0.938}}, "dielectric_response": {"method": "Perturbation theory in r²SCAN+rVV10 by our DFT code, on a shifted 2×2×2 mesh, with the ions' part from the harmonic modes at Γ. One soft mode can dominate that part in a cell.", "known_error": "These weren't themselves checked against measurements. In 356 oxide cells both constants were a median 2% above those of a method in VASP, whose static constant erred by about 25% against measured oxides. That one was 1.6 to 1.8 times too high for five of nine films with much La or Zr, and only 0.4 to 0.6 of the four highest measured constants, those of Nb₂O₅, SrTa₂O₆, LaLuO₃ and a bismuth borate.", "electronic_dielectric_constant": 2.66, "static_dielectric_constant": 7.85, "mean_born_charges_e": {"Ca": 2.35, "O": -1.76, "Si": 3.07}}, "run_times": ["r²SCAN+rVV10 relaxation, perturbation theory with a field and Allen–Feldman sums in our DFT code (100 atoms): 400 s on 16 vCPUs (AMD EPYC)."]}